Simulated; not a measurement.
{"series": "Sn on W's site in different crystals", "what_changes": "the host, in order of its band gap", "about": "These values are gathered from the members' own records, and the series may have further members that aren't given here. A pair of members is compared in the methods that have both. The methods disagree on it if two put it in opposite orders, each by more than any stated margin, and it's otherwise too close to tell if one is within that margin. Signs are counted likewise. A percentage is null where the mean size is within the margin. Agreement between methods doesn't show that they're right.", "quantities": [{"quantity": "the acceptor level, at which it turns negative, in eV above the valence-band top", "methods_and_checks": ["Each member is one guest atom in a supercell at one k-point, corrected for the cell's size, and usually by a larger cell in r²SCAN, which in narrow gaps has four. With VASP its structures were searched for in PBEsol and relaxed in r²SCAN, with rVV10 where that is named. The hybrids HSE06 and DD-RSH-CAM, in our DFT code, start mainly from those and from each other's, and r²SCAN's levels are set against HSE06's band edges, so the three aren't independent. Spin–orbit coupling is left out. Where an element has several sites, members may be on different ones. A value that isn't settled is left out, and the members' own records have further doubts. On 104 measured levels r²SCAN was 14% of the gap off on average, which passed our mark. It missed on 3d metals on a site and in Ge. On 105 measured levels HSE06 was 13% of the gap off on average, which passed our mark. It missed on 3d metals on a site, on interstitials and in Ge. On 98 measured levels DD-RSH-CAM was 16% of the gap off on average, which passed our mark. It missed on 3d metals on a site, on interstitials, in Ge, on single acceptors, on interstitial hydrogen and on 3d metals. The tests of the method as it's run here weren't blind: the calculation, and our rules for which values count, were refined after results on those cases had been seen, though nothing was fitted to them. In earlier blind tests against measurement, all three passed our mark on hydrogen and missed it on single donors, and r²SCAN passed it on 3d metals and missed it on single acceptors. A level in the gap is never negative, so the tally of signs says nothing here."], "members": [{"member": "WSe2 (P6_3/mmc)", "r²SCAN+rVV10": 0.56, "HSE06": 0.52, "DD-RSH-CAM": 0.55}, {"member": "WS2 (P6_3/mmc)", "r²SCAN+rVV10": 0.4, "HSE06": 0.27, "DD-RSH-CAM": 0.32}], "agreement": {"margin": 0.05, "all methods": {"on_each_member's_sign": {"agree": 2, "disagree": 0}, "on_each_pair's_order": {"agree": 1, "disagree": 0}}, "HSE06 against r²SCAN+rVV10": {"on_each_member's_sign": {"agree": 2, "disagree": 0}, "on_each_pair's_order": {"agree": 1, "disagree": 0}, "mean_difference": -0.085, "mean_absolute_difference_as_percent_of_the_mean_size": 17.7, "mean_absolute_difference_in_changes_between_members_as_percent_of_their_mean_size": 56.2}, "DD-RSH-CAM against r²SCAN+rVV10": {"on_each_member's_sign": {"agree": 2, "disagree": 0}, "on_each_pair's_order": {"agree": 1, "disagree": 0}, "mean_difference": -0.045, "mean_absolute_difference_as_percent_of_the_mean_size": 9.4, "mean_absolute_difference_in_changes_between_members_as_percent_of_their_mean_size": 43.8}}}, {"quantity": "formation energy from the elements at 0 K, with the Fermi level in mid-gap, in eV", "methods_and_checks": ["The guest comes from its element at 0 K, and any atom that it replaces returns to its own, so no compound limits their chemical potentials. The Fermi level is in the middle of HSE06's gap, and each method has its own lowest charge there. The elements have r²SCAN's structures and magnetic orders in each method, but for weak moments and moves worth under 0.05 eV, and any change that r²SCAN found in a larger supercell is added in each. Unless it's noted otherwise, the r²SCAN and rev-vdW-DF2 values are VASP's, shifted by our DFT code's difference from it on single points in r²SCAN. The HSE06 value comes from the same code and supercells as its levels, with no dispersion forces. The rev-vdW-DF2 value comes from single points in VASP on r²SCAN's structures and spins, at each charge within 0.5 eV of the lowest in r²SCAN. HSE06's and rev-vdW-DF2's formation energies haven't been checked against measurements."], "members": [{"member": "WSe2 (P6_3/mmc)", "note": "HSE06's value rests on elemental W, and a hybrid is poorly suited to a metal with partly filled d bands.", "r²SCAN+rVV10": 3.96, "HSE06": 4.2, "rev-vdW-DF2": 3.89}, {"member": "WS2 (P6_3/mmc)", "note": "The charge in mid-gap is −1 in r²SCAN+rVV10, −2 in HSE06, −1 in rev-vdW-DF2. HSE06's value rests on elemental W, and a hybrid is poorly suited to a metal with partly filled d bands.", "r²SCAN+rVV10": 4.87, "HSE06": 5.07, "rev-vdW-DF2": 4.82}, {"member": "WO3 (P2_1/c)", "note": "The shift of VASP's values is 0.34 eV upwards.", "r²SCAN": 5.65, "rev-vdW-DF2": 5.67}], "agreement": {"margin": 0.1, "all methods": {"on_each_member's_sign": {"agree": 3, "disagree": 0}, "on_each_pair's_order": {"agree": 1, "disagree": 0}}, "r²SCAN+rVV10 against rev-vdW-DF2": {"on_each_member's_sign": {"agree": 2, "disagree": 0}, "on_each_pair's_order": {"agree": 1, "disagree": 0}, "mean_difference": 0.06, "mean_absolute_difference_as_percent_of_the_mean_size": 1.4, "mean_absolute_difference_in_changes_between_members_as_percent_of_their_mean_size": 2.2}, "HSE06 against rev-vdW-DF2": {"on_each_member's_sign": {"agree": 2, "disagree": 0}, "on_each_pair's_order": {"agree": 1, "disagree": 0}, "mean_difference": 0.28, "mean_absolute_difference_as_percent_of_the_mean_size": 6.4, "mean_absolute_difference_in_changes_between_members_as_percent_of_their_mean_size": 6.5}}}]}